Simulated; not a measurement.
{"formula": "Ca2SiS4", "space_group": "Ama2", "property": "elastic stiffness", "method": {"name": "r²SCAN, from the stresses under strains of about 1% with the atoms relaxed, at 0 K", "program": "dft", "known_error": "In our tests of r²SCAN on semiconductors and insulators without moments, the bulk modulus was typically 6% from the measured one (167 crystals), and the shear modulus 4%, mostly too high (57)."}, "notes": ["The constants are the independent ones, in Voigt's notation, with x along a and y in the plane of a and b.", "The first three moduli are a polycrystal's, as Hill's means of Reuss's and Voigt's bounds, and they give the sound speeds and the Debye temperature. The hydrostatic bulk modulus is a single crystal's, in the limit of zero pressure. The minimum conductivity is Cahill's estimate of what vibrations alone would carry in the same solid fully disordered, at high temperature, and isn't the crystal's.", "An elastically stable crystal can still have unstable vibrations.", "The remaining notes are on the crystal's structure and ground state.", "The gap in r²SCAN is typically 20 to 30% too narrow, by our tests."], "caution": "The crystal's structure or ground state is in some doubt; see the notes after the results.", "values": {"bulk_modulus_GPa": 41.9, "shear_modulus_GPa": 21.2, "young_modulus_GPa": 54.5, "poisson_ratio": 0.28, "elastically_stable": true, "elastic_constants_GPa": {"C11": 63.8, "C12": 23.5, "C13": 37.6, "C22": 67.8, "C23": 18.7, "C33": 92.5, "C44": 22.7, "C55": 19.0, "C66": 18.8}, "density_g_per_cm3": 2.47, "hydrostatic_bulk_modulus_GPa": 41.2, "bulk_modulus_bounds_GPa": [41.2, 42.6], "shear_modulus_bounds_GPa": [20.7, 21.7], "universal_anisotropy_index": 0.27, "bulk_over_shear_modulus": 1.98, "young_moduli_along_x_y_z_GPa": [44.6, 58.8, 69.9], "linear_compressibilities_along_x_y_z_per_TPa": [8.87, 10.3, 5.13], "longitudinal_sound_speed_km_per_s": 5.33, "transverse_sound_speed_km_per_s": 2.93, "mean_sound_speed_km_per_s": 3.27, "debye_temperature_K": 344, "minimum_lattice_thermal_conductivity_W_per_m_K": 0.78}, "structure": {"cell": {"a": 9.447, "b": 9.845, "c": 6.836}, "sites": [["Ca", "4a", 0, 0, 0], ["Ca", "4b", 0.25, 0.1885, 0.4451], ["Si", "4b", 0.25, 0.2695, 0.9593], ["S", "4b", 0.25, 0.0787, 0.8093], ["S", "4b", 0.25, 0.4268, 0.7433], ["S", "8c", 0.0671, 0.2739, 0.1395]], "relaxed_in": "r²SCAN", "starting_structure": "a calculated one from the Open Quantum Materials Database"}, "ground_state": {"method": "r²SCAN", "program": "dft", "energy_above_hull_meV_per_atom": 38, "magnetic_order": "none"}, "notes_on_the_results": {"notes": ["The remaining notes are on the crystal's structure and ground state.", "The crystal lies 38 meV per atom above another structure of this formula, one from the Materials Project in space group Pnma."]}, "run_times": {"this_property": ["r²SCAN relaxation in a fixed cell for the elastic constants, 7 runs (14 atoms, 63 k-points): from 4 s (1 step) to 32 s (5 steps) on 16 vCPUs, summing to 91 s."]}}